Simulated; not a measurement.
{"material": "amorphous Si₆₁Al₃₀Zr₉ oxynitride with 51% N", "family": "silicate glasses and oxynitrides", "design": {"base": "Si", "second": "Al", "second_percent": 30, "third": "Zr", "third_percent": 9, "fourth": null, "fourth_percent": 0, "nitrogen": 51}, "nominal_atomic_percent": {"Al": 12.13, "N": 30.39, "O": 29.19, "Si": 24.66, "Zr": 3.64}, "method": "One cell of this glass, which learned potentials quenched from the melt and DFT then relaxed. One cell's values scatter about the glass's. Springs kept the hot anions from pairing. So fast a quench leaves more disorder than a real glass has, and the composition may really crystallise or unmix. VASP then calculated the cells in r²SCAN+rVV10 at one k-point, without spin. A cell counts as relaxed if no force is over 0.15 eV/Å. A learned potential proposes how the ions follow a strain or a field, and directions in which it slides are pinned. That can leave one cell's modulus a fifth too high. The moduli are Voigt's averages, an upper bound. Neighbours are counted within 1.32 times the cation's usual distance to its three nearest anions, and their means are over the cations. The mean bond length averages each kind of bond's median. The formation energy is from the elements' crystals and molecules, whose runs had their own cutoff and k-meshes, with no correction. The electrons' responses are plain r²SCAN's. The spectrum is of independent electrons on a finer mesh, with the empty bands raised by HSE06's shift. Tauc's line is fitted where α is 30,000 to 200,000 per cm, and no gap is given where it ends well below the cells' lowest transitions. The index is at 633 nm, from ε∞ in a finite field, with that spectrum's dispersion.", "check_against_measurements": {"summary": "Against measurements on dense films and bulk glasses of oxides and oxynitrides, this method's mean error, and its root-mean-square error in a change, were: density 1% low and 5% (45 cases); Young's modulus 18% low and 21% (29 cases); index 1% high and 3% (34 cases); dielectric constant κ 3% low and 37% (76 cases); Tauc gap 13% low and 23% (31 cases, and 1 with no value). Over amorphous materials of all sorts, they were 1% high and 2% for 50 bond lengths, and 1% high and 13% for 53 coordination numbers. No formation energy or thermal conductivity was compared.", "properties": {"density": {"bar": "met", "least_change_taken_as_resolved": "12%"}, "Young's modulus": {"bar": "missed, with an error in a change of 21% (23% among films), against a bar of 11% and 64% for predicting no change", "least_change_taken_as_resolved": "26%"}, "refractive index": {"bar": "missed, with an error in a change of 4.1% among films, against a bar of 3.5% and 19% for predicting no change", "least_change_taken_as_resolved": "7%"}, "dielectric constant κ": {"bar": "missed, with an error in a change of 37% (45% among films), against a bar of 15% and 90% for predicting no change", "least_change_taken_as_resolved": "57%"}, "Tauc gap": {"bar": "missed, with an error in a change of 23%, against a bar of 9% and 39% for predicting no change", "least_change_taken_as_resolved": "26%"}, "mean bond length": {"bar": "missed, with an error in a change of 2.7% among films, against a bar of 2% and 22% for predicting no change", "least_change_taken_as_resolved": "4%"}, "mean coordination number": {"bar": "missed, with an error in a change of 13% (15% among films), against a bar of 10% and 69% for predicting no change", "least_change_taken_as_resolved": "17%"}}}, "atoms_in_the_cell": {"Al": 12, "N": 30, "O": 29, "Si": 25, "Zr": 3}, "density_g_per_cm3": 3.214, "youngs_modulus_gpa": 198.943, "mean_coordination": 4.3, "mean_bond_length_angstrom": 1.79, "formation_energy_ev_per_atom": -2.084, "static_dielectric_constant": 8.352, "refractive_index": 1.883, "tauc_gap_ev": 4.754, "bulk_modulus_gpa": 146.745, "shear_modulus_gpa": 78.075, "electronic_dielectric_constant": 3.46, "hse06_gap_between_levels_at_gamma_ev": 4.246, "failures": [], "structure_from_the_learned_potential": {"cubic_cell_side_angstrom": 10.422, "positions_angstrom": {"Al": [[1.073, 4.518, 4.169], [3.78, 8.186, 6.094], [2.815, 3.103, 0.852], [2.205, 6.038, 0.707], [9.126, 1.174, 2.828], [5.233, 6.265, 4.038], [0.044, 8.547, 8.714], [5.225, 4.119, 1.637], [7.088, 0.146, 4.65], [4.5, 0.087, 3.577], [9.775, 6.776, 3.03], [8.849, 2.931, 8.014]], "N": [[2.558, 7.437, 1.801], [1.039, 9.825, 0.85], [0.82, 0.121, 5.656], [3.657, 4.706, 0.684], [4.646, 3.361, 3.241], [0.494, 1.179, 3.008], [3.18, 0.193, 9.817], [0.106, 6.58, 8.5], [0.915, 6.335, 3.936], [7.096, 7.942, 8.463], [6.088, 0.172, 0.186], [9.195, 8.881, 9.938], [6.979, 3.815, 1.095], [3.051, 1.267, 4.159], [7.803, 2.165, 9.351], [7.034, 8.055, 1.085], [7.388, 3.33, 3.843], [1.302, 2.185, 0.346], [6.52, 7.524, 3.759], [1.018, 0.039, 8.532], [7.307, 9.15, 5.797], [9.276, 2.917, 1.727], [8.078, 3.578, 6.445], [8.601, 10.258, 1.768], [4.685, 6.859, 6.961], [3.786, 10.041, 1.912], [8.342, 5.754, 2.579], [1.853, 3.508, 2.569], [5.797, 4.933, 5.197], [1.76, 9.078, 3.614]], "O": [[7.727, 0.06, 8.096], [8.563, 1.236, 4.572], [8.469, 6.27, 10.197], [6.715, 5.335, 7.796], [1.902, 8.203, 8.887], [4.23, 4.15, 8.422], [6.315, 10.218, 2.978], [2.667, 6.083, 9.349], [4.271, 2.122, 0.827], [2.056, 5.356, 7.02], [3.65, 9.512, 7.382], [9.166, 7.994, 4.28], [9.306, 4.065, 9.484], [2.563, 3.96, 4.937], [5.449, 1.156, 8.097], [10.031, 3.611, 4.482], [4.384, 9.575, 5.096], [10.1, 7.894, 1.815], [5.276, 6.35, 9.609], [7.994, 6.4, 5.838], [10.23, 2.157, 7.31], [5.597, 5.805, 2.292], [1.915, 7.76, 6.503], [4.72, 2.956, 5.952], [3.59, 6.953, 4.4], [0.566, 5.437, 0.55], [9.533, 8.765, 7.149], [5.797, 1.323, 4.819], [2.5, 1.674, 7.062]], "Si": [[2.306, 9.153, 1.855], [9.91, 5.648, 9.759], [7.658, 7.725, 4.936], [8.631, 2.962, 4.966], [2.621, 9.641, 8.581], [1.547, 0.414, 4.117], [0.612, 2.482, 1.909], [5.728, 3.217, 4.565], [5.905, 6.739, 8.126], [1.723, 6.612, 7.981], [4.398, 0.497, 0.561], [1.515, 0.631, 10.164], [7.17, 5.045, 6.277], [2.242, 7.306, 3.465], [3.084, 2.93, 3.732], [4.09, 5.251, 9.557], [6.967, 6.799, 2.277], [6.975, 9.775, 1.481], [7.872, 9.064, 7.393], [0.978, 1.091, 7.105], [8.233, 3.173, 0.169], [7.903, 7.782, 10.009], [6.713, 0.891, 9.086], [8.01, 4.09, 2.448], [9.825, 9.253, 1.044]], "Zr": [[3.901, 4.776, 6.555], [0.387, 8.541, 5.46], [4.296, 0.991, 6.465]]}}, "structure_relaxed_by_dft": {"cubic_cell_side_angstrom": 10.411, "positions_angstrom": {"Al": [[1.078, 4.519, 4.177], [3.779, 8.172, 6.086], [2.802, 3.109, 0.837], [2.202, 6.036, 0.706], [9.104, 1.188, 2.827], [5.225, 6.255, 4.033], [0.052, 8.535, 8.705], [5.214, 4.097, 1.634], [7.077, 0.141, 4.642], [4.494, 0.09, 3.572], [9.763, 6.77, 3.027], [8.841, 2.935, 8.004]], "N": [[2.561, 7.438, 1.795], [1.036, 9.823, 0.849], [0.826, 0.112, 5.657], [3.651, 4.71, 0.694], [4.645, 3.349, 3.237], [0.488, 1.177, 3.007], [3.178, 0.201, 9.799], [0.109, 6.574, 8.485], [0.919, 6.336, 3.933], [7.085, 7.934, 8.45], [6.082, 0.179, 0.179], [9.186, 8.872, 9.925], [6.966, 3.796, 1.099], [3.046, 1.264, 4.172], [7.793, 2.168, 9.336], [7.018, 8.049, 1.082], [7.388, 3.304, 3.839], [1.295, 2.189, 0.341], [6.512, 7.513, 3.755], [1.015, 0.034, 8.519], [7.291, 9.14, 5.795], [9.268, 2.915, 1.72], [8.056, 3.568, 6.441], [8.586, 10.262, 1.762], [4.671, 6.844, 6.964], [3.781, 10.048, 1.906], [8.332, 5.745, 2.579], [1.855, 3.505, 2.567], [5.797, 4.924, 5.187], [1.766, 9.077, 3.613]], "O": [[7.735, 0.068, 8.088], [8.559, 1.232, 4.584], [8.454, 6.261, 10.178], [6.698, 5.322, 7.795], [1.907, 8.191, 8.864], [4.232, 4.138, 8.419], [6.303, 10.204, 2.972], [2.667, 6.073, 9.338], [4.266, 2.14, 0.809], [2.055, 5.331, 7.014], [3.644, 9.501, 7.363], [9.157, 7.981, 4.282], [9.301, 4.059, 9.47], [2.574, 3.96, 4.932], [5.443, 1.143, 8.076], [10.024, 3.613, 4.48], [4.377, 9.555, 5.083], [10.076, 7.898, 1.823], [5.274, 6.348, 9.611], [7.982, 6.392, 5.844], [10.21, 2.153, 7.291], [5.592, 5.783, 2.294], [1.919, 7.741, 6.497], [4.735, 2.946, 5.96], [3.588, 6.946, 4.401], [0.564, 5.435, 0.552], [9.526, 8.748, 7.137], [5.782, 1.317, 4.797], [2.493, 1.688, 7.054]], "Si": [[2.308, 9.154, 1.847], [9.899, 5.644, 9.741], [7.647, 7.715, 4.936], [8.627, 2.952, 4.974], [2.622, 9.634, 8.568], [1.539, 0.414, 4.118], [0.614, 2.478, 1.909], [5.73, 3.206, 4.559], [5.896, 6.73, 8.123], [1.729, 6.596, 7.969], [4.395, 0.509, 0.552], [1.514, 0.634, 10.15], [7.155, 5.034, 6.274], [2.243, 7.309, 3.46], [3.087, 2.92, 3.727], [4.09, 5.241, 9.556], [6.954, 6.79, 2.272], [6.964, 9.767, 1.476], [7.864, 9.057, 7.385], [0.976, 1.089, 7.093], [8.224, 3.17, 0.168], [7.89, 7.775, 9.998], [6.707, 0.893, 9.07], [7.996, 4.083, 2.451], [9.81, 9.254, 1.042]], "Zr": [[3.904, 4.755, 6.547], [0.382, 8.522, 5.463], [4.282, 0.983, 6.441]]}}, "run_times": ["melt and quench on the learned potential PET-MAD-S 1.6 (with VASP's single points, to correct its pressure), 6 runs (99 atoms): 3,667 to 6,708 s each on 4 vCPUs (AMD EPYC, Intel Xeon).", "r²SCAN+rVV10 relaxation in VASP, 6 runs (99 atoms): 121 to 372 s each on 16 vCPUs (AMD EPYC, Intel Xeon).", "r²SCAN response to a field in VASP, 4 runs (99 atoms): 757 to 1,516 s each on 16 vCPUs (AMD EPYC, Intel Xeon).", "r²SCAN+rVV10 force constants in VASP, 4 runs (99 atoms): 246 to 563 s each on 16 vCPUs (AMD EPYC).", "r²SCAN+rVV10 elastic constants in VASP, 6 runs (99 atoms): 416 to 1,163 s each on 16 vCPUs (AMD EPYC, Intel Xeon).", "HSE06 levels in VASP, 4 runs (99 atoms): 97 to 209 s each on 16 vCPUs (AMD EPYC, Intel Xeon).", "r²SCAN optical spectrum in VASP, 4 runs (99 atoms): 488 to 549 s each on 16 vCPUs (AMD EPYC)."]}